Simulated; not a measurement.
{"formula": "YMnInSe3", "space_group": "P2_1/m", "property": "magnetic ordering temperature, exchange couplings and magnons", "method": {"name": "r²SCAN linear response, with a classical Monte Carlo", "program": "The DFT code and UppASD 6.0.2"}, "notes": ["These values belong to the calculated collinear order, which may well not be the real one, and another order would have others.", "The spins are turned slightly, with all the electrons free to relax, and the energy is mapped on E = −Σ J e·e over pairs of unit vectors, so a positive J favours parallel spins.", "The Curie–Weiss temperature is much rougher than an ordering temperature, and can have the wrong sign where couplings compete.", "A coupling's neighbours are the number of such pairs that an atom of its first site has, on average.", "With the same couplings, quantum spins S would have mean-field and Curie–Weiss temperatures (S + 1)/S times as large as these classical ones.", "The remaining notes are on the crystal's structure and ground state.", "Without a U, the gap in r²SCAN+rVV10 of a compound with moments on an open d shell can be several times too narrow.", "r²SCAN+rVV10 can choose the wrong magnetic order, or give one to a crystal that really has none."], "caution": "Some of these results are doubtful; see the notes after them.", "structure": {"cell": {"a": 7.927, "b": 4.084, "c": 10.723, "beta": 107.77}, "sites": [["Y", "2e", 0.1992, 0.25, 0.1351], ["Mn", "2e", 0.5565, 0.25, 0.6052], ["In", "2e", 0.7919, 0.25, 0.2956], ["Se", "2e", 0.0561, 0.25, 0.8615], ["Se", "2e", 0.2684, 0.25, 0.425], ["Se", "2e", 0.5427, 0.25, 0.8348]], "relaxed_in": "r²SCAN+rVV10", "starting_structure": "a calculated one from the Open Quantum Materials Database"}, "values": {"neel_temperature_K": null, "mean_field_temperature_K": null, "curie_weiss_temperature_K": -948, "model_keeps_the_order": true, "magnon_bandwidth_meV": null, "mean_spins_with_what_they_induce_μB": {"Mn": 4.82}, "chief_couplings": [{"pair": "Mn–Mn", "distance_Å": 2.97, "neighbours": 2, "spins": "opposed", "J_meV": -96.9}, {"pair": "Mn–Mn", "distance_Å": 4.08, "neighbours": 2, "spins": "parallel", "J_meV": -24.5}, {"pair": "Mn–Mn", "distance_Å": 6.49, "neighbours": 2, "spins": "opposed", "J_meV": -0.29}, {"pair": "Mn–Mn", "distance_Å": 8.66, "neighbours": 2, "spins": "opposed", "J_meV": -0.33}, {"pair": "Mn–Mn", "distance_Å": 11.06, "neighbours": 2, "spins": "opposed", "J_meV": -0.37}]}, "ground_state": {"method": "r²SCAN+rVV10", "program": "dft", "energy_above_hull_meV_per_atom": 70, "magnetic_order": "antiferromagnetic"}, "notes_on_the_results": {"notes": ["In this calculation it is an insulator.", "All of one atom's couplings add up to: Mn +146 meV. In such a sum each counts as positive where it favours this order. The model fades them out between 7 and 14 Å, and each sum is of the faded ones, though the chief couplings are given whole. In the model, parallel spins lie 195 meV per spin above this order, with the structure held.", "This order isn't quite stable in the model, but cooling it in UppASD finds nothing that is lower by a thousandth of its energy.", "In a classical Monte Carlo (UppASD) it is disordered even at a twenty-fifth of the 564 K of mean field, so no ordering temperature or magnons are given. Its couplings of over a twentieth of the strongest join the spins only into chains.", "The response is on a k-mesh of 70 points, with a smearing of 0.05 eV.", "For Cr, Mn, Fe and Ni, r²SCAN's couplings are usually too strong (judging by Alaei et al., arXiv:2504.15764). Classical spins order too low, which partly hides that in the temperature."]}, "run_times": {"this_property": ["r²SCAN single point (12 atoms, 48 k-points, spin-polarised, light settings): 29 s on 4 vCPUs (AMD EPYC).", "r²SCAN single point with exchange couplings (12 atoms, 70 k-points, spin-polarised): 2.9 min on 16 vCPUs (Intel Xeon).", "UppASD, classical Heisenberg Monte Carlo temperature scan with the model's ground state and spin waves (2 spins and 70 couplings per cell, supercells of some thousands of spins): 33 s on 2 vCPUs (AMD EPYC).", "Together these used 49 vCPU-minutes."]}}